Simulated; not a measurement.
{"formula": "SrSnS3", "space_group": "R-3", "property": "effective masses", "method": {"name": "r²SCAN+rVV10 without spin–orbit coupling or phonons, as the bare bands' conductivity masses, averaged over each edge's carriers at 300 K", "program": "The DFT code and BoltzTraP2 26.3.1", "known_error": "In our tests against HSE06 with spin–orbit coupling, r²SCAN's mean masses were 8% off for the electrons of 12 semiconductors and 13% off for the holes of nine, which were mostly too light."}, "notes": ["A carrier's mass is the harmonic mean over directions.", "The distance to the next band is the least at one k-point, among the states within 0.1 eV of the edge.", "Coordinates of k are in the reciprocal axes of the conventional cell.", "The remaining notes are on the crystal's structure and ground state.", "The gap in r²SCAN+rVV10 is typically 20 to 30% too narrow, by our tests."], "caution": "The crystal's structure or ground state is in some doubt; see the notes after the results.", "structure": {"cell": {"a": 6.787, "c": 19.294}, "sites": [["Sr", "6c", 0, 0, 0.1381], ["Sn", "6c", 0, 0, 0.3393], ["S", "18f", 0.0118, 0.3946, 0.9233]], "relaxed_in": "r²SCAN+rVV10", "starting_structure": "a calculated one from the Alexandria database"}, "values": {"electron_mass_mₑ": 0.63, "electron_masses_by_direction_mₑ": {"in the ab plane": 0.65, "along c": 0.6}, "electron_density_of_states_mass_mₑ": 0.76, "effective_density_of_conduction_states_at_300_K_per_cm3": 1.6e+19, "conduction_bottom_at": "Γ", "distance_to_the_next_conduction_band_eV": 0.45, "hole_mass_mₑ": 2.4, "hole_masses_by_direction_mₑ": {"in the ab plane": 2.1, "along c": 3.0}, "hole_density_of_states_mass_mₑ": 8.8, "effective_density_of_valence_states_at_300_K_per_cm3": 6.6e+20, "valence_top_at": "near k = (0.21, −0.15, 1.2)", "distance_to_the_next_valence_band_eV": 0.0}, "ground_state": {"method": "r²SCAN+rVV10", "program": "dft", "energy_above_hull_meV_per_atom": 99, "magnetic_order": "none"}, "notes_on_the_results": {"notes": ["The remaining notes are on the crystal's structure and ground state.", "The crystal lies 99 meV per atom above another structure of this formula, one from the Materials Project in space group Pnma."]}, "run_times": {"this_property": ["r²SCAN+rVV10 single point with band energies, 3 runs (10 atoms, 50 k-points): from 8 s (bands at 1 k-point) to 17 s (bands at 40 k-points) on 4 vCPUs (Intel Xeon), summing to 38 s.", "r²SCAN+rVV10 single point with band energies, 4 runs (10 atoms, 50 k-points): from 6 s (bands at 273 k-points) to 17 s (bands at 320 k-points) on 16 vCPUs, summing to 47 s.", "BoltzTraP2, band interpolation and Boltzmann transport (10 atoms, 7 bands, 575 irreducible k-points): 35 s on 4 vCPUs (AMD EPYC).", "Together these used 17 vCPU-minutes."]}}